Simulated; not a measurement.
{"formula": "Nb", "space_group": "Im-3m", "property": "the elastic constants, and the bulk, shear and Young's moduli", "method": {"name": "small strains, starting from the crystal as relaxed in revPBE+D3", "program": "our DFT code", "run_in": "revPBE+D3", "as_run": ["Our DFT code strained the relaxed crystal, in revPBE+D3."], "in_general": "The cell is strained slightly along each independent direction, its atoms are relaxed, and the elastic constants are read from the stresses, in the ground state's own method and magnetic order. The moduli are Hill's means for a dense polycrystal at 0 K. They say how a perfect crystal gives at first, and nothing of when it yields or breaks. Our DFT code, VASP or ABINIT gives the forces and stresses, and our own scripts fit the constants to them. Outside our DFT code they also relax the atoms, and they correct VASP's stress for its cutoff."}, "notes": ["Our DFT code strained the relaxed crystal, in revPBE+D3."], "caution": "Some of these results are doubtful; see the notes after them.", "values": {"bulk_modulus_in_GPa": 188, "shear_modulus_in_GPa": 32, "Young's_modulus_in_GPa": 92}, "structure": {"cell": {"a": 3.241}, "sites": [["Nb", "2a", 0, 0, 0]], "relaxed_in": "revPBE+D3", "starting_structure": "a measured one from the Crystallography Open Database"}, "notes_on_the_results": {"notes": ["Elastic constants in GPa (atoms relaxed under strains of about 2%): C₁₁ = 274, C₁₂ = 145, C₄₄ = 19.6.", "A polycrystal, by Hill's mean: bulk modulus 188 GPa, shear modulus 32.4 GPa, Young's modulus 91.8 GPa, Poisson's ratio 0.42. The crystal is so anisotropic that the mean is only a rough guide, since Reuss's and Voigt's bounds put the shear modulus between 27.2 and 37.5 GPa."]}, "run_times": {"this_calculation": ["Our DFT code, revPBE+D3 relaxation in a fixed cell for the elastic constants, 2 runs (1 atom, 29×29×29 k-mesh, 1 step): 7 to 12 s each on 4 vCPUs (AMD EPYC)."]}}